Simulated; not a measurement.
{"step": "cyclo[CH(SiI3)CHCHCHCH]* → (Cp)* + SiI3*", "abbreviations": {"Cp": "cyclopentadienyl, C5H5"}, "face": "ScSi(010)", "about": "Part of a network of reactions for the thermal atomic layer deposition of ScSi on itself. The slab was cut from the crystal at rev-vdW-DF2's lattice (a = 3.975, b = 9.870, c = 3.658 Å), and is 7.6 Å thick, with its lowest 50% of atoms held and Sc and Si outermost. In rev-vdW-DF2 it had the lowest surface energy of 26 endings of 9 low-index faces that aren't polar, each in its smallest cell, at chemical potentials midway between those of the film's equilibria with its two neighbouring solids. In rev-vdW-DF2's tests of this slab with Cl, CO and an adatom, a finer k-mesh than the energies' moved an energy of adsorption by up to 0.01 eV (0.6%), a wider cell (where the site was the same) by 0.007 eV (0.3%), and more held layers by 0.02 eV (1.1%), where the percentages are of those energies' mean size. Its low work function can bring the program's warning of density in the vacuum, but 7.5 Å more vacuum moved the energies of HN(CH₃)₂, CH₃ and Br by at most 0.001 eV (0.1% of their binding).", "method": "Plane-wave PAW DFT in our DFT code. rev-vdW-DF2 made the structures and vibrations, from starts that learned potentials proposed, and r²SCAN+rVV10, optB88-vdW and RPBE are single points on those structures. optB88-vdW is close kin to rev-vdW-DF2, so their agreement shows little, and RPBE has no dispersion, so it binds large fragments too weakly. A star marks what is adsorbed. Each fragment is alone in its cell on a clean face, where a film that grows is crowded and rough. Energies are electronic, with no zero-point energy unless they say so. The slab is Sc32Si32, with its lowest 32 atoms held, in a cell of 1.16 nm² by 27.5 Å, with a dipole correction. Its k-mesh is 2×2 shifted for structures and 3×3 for energies, which are extrapolated from a Gaussian smearing of 0.2 eV. Each energy had a search for lower electronic states. rev-vdW-DF2's also tested for a magnet, and the other methods have spin only where it found one. Wavenumbers are with the slab held still, so by the reduced mass the stretch of a bond to one of its atoms is too low, by up to about half where that atom is much the lighter. Reactants and products are each at their lowest found, and apart, from runs that aren't among those timed here. For a metal complex that any cycle doses, a whole silane, H2, O2, O3 and N2O, that is only among the forms in which it lands from the gas. Free molecules and solids were relaxed in rev-vdW-DF2 too, in cells and meshes of their own, and each method has one cutoff for them and the slab. Atoms count as bonded within 1.22 times the sum of their covalent radii plus 0.1 Å, and hollows of different stacking aren't told apart.", "search": "The learned potential PET-MAD began 18 scans and 40 guesses with the bonds half made, and refined the lowest, which it also tried at 24 other places. Another learned potential climbed from 32 copies of the lowest tops. DFT tried 3 of the lowest paths, and a lower one may exist. Moves between sites and conformers are taken to be faster than the step. One calculator jumped between all these structures, which is the likely cause of any warning on its trajectory's energy.", "known_errors": ["Against 15 barriers of small molecules on Ru, Rh, Ir and NiAl, derived from measurements (three are those of functionals that match molecular beams, one of them RPBE), the mean absolute error was 0.41 eV (46% of the mean size) in rev-vdW-DF2, 0.50 (55%) in r²SCAN+rVV10, 0.35 (39%) in optB88-vdW and 0.16 (18%) in RPBE. On average rev-vdW-DF2 put the 7 from the gas 0.56 eV (77%) too low, the 5 splittings on the surface 0.29 eV (31%) too low and the 3 recombinations 0.28 eV (22%) too high. In rev-vdW-DF2, 29 differences between them of over 0.2 eV (0.87 on average) were 58% off, and 86% had the right sign. So rev-vdW-DF2 missed our pass mark (0.2 eV and 25%, with differences under 50% off and 85% right in sign). RPBE met it. Trends between faces are barely tested. No measured case had a halogen, a precursor or a large ligand, or was on Mo or a silicide.", "A random 162 steps were searched again on PET-MAD alone, about three times as hard and from another seed. In rev-vdW-DF2 its top was over 0.1 eV lower (about 14% of a typical barrier) in 24, and that much higher in 11. Only 10 of the lower ones were converged saddles that lead to the products, and those were at most 0.5 eV lower.", "As a test of the program alone, VASP made r²SCAN+rVV10 single points on the same structures for 1099 steps of smaller fragments without spin. Its barriers differed from our DFT code's by a mean 0.004 eV (0.6% of their mean size), and by at most 0.03."], "outcome": "On the lowest proposed path DFT couldn't converge this step's saddle, so the barrier is only an estimate, which may be too high or too low. The top is no stationary point: DFT relaxed it with its reacting coordinates held where PET-MAD's path was highest, and with springs on any other bond within the adsorbate that was about to part. Its distances from the slab were held too, as a first relaxation slid away from that point or was otherwise unsound. ", "in_rev-vdW-DF2": {"apart": {"(Cp)*": "C to 1 Sc (×5)", "SiI3*": "I to 2 Sc; Si to 1 Sc; I to 1 Sc"}, "at_the_top": {"bonds_to_the_slab_Å": {"I4–Sc(s)": [3.05, 3.06], "C9–Sc(s)": [2.57], "C11–Sc(s)": [2.6]}, "own_bonds_Å": {"I1–Si2": 2.52, "Si2–I3": 2.52, "Si2–I4": 2.71, "Si2–C5": 1.91, "C5–C7": 1.5, "C7–C9": 1.38, "C9–C11": 1.45, "C5–C13": 1.5, "C11–C13": 1.38}, "bader_charge_e": -0.95, "bader_charges_e": {"I1": -0.44, "Si2": 1.39, "I3": -0.44, "I4": -0.49, "C5": -0.61, "C7": -0.1, "C9": -0.18, "C11": -0.18, "C13": -0.08}, "work_function_eV": {"clean": 2.93, "with_it": 3.87}, "d_band_centre_of_the_bonded_atoms_when_clean_eV": 1.38, "largest_move_of_a_slab_atom_Å": 0.17, "wavenumbers_cm-1": "9i 19 23 28 37 41 52 60 74 89 101 146 158 197 214 307 377 415 549 607 660 728 778 799 860 886 932 961 973 1004 1035 1079 1124 1227 1340 1413 1458 2753 2947 2964 3126 3128", "structure_Å": "I1 0.00 0.00 5.91; Si2 0.99 1.70 4.34; I3 2.77 3.20 5.30; I4 2.25 0.24 2.43; C5 -0.44 2.87 3.87; H6 -0.63 3.08 4.96; C7 -0.19 4.18 3.19; H8 0.62 4.85 3.45; C9 -1.28 4.46 2.40; H10 -1.52 5.44 1.96; C11 -2.21 3.35 2.43; H12 -3.24 3.39 2.03; C13 -1.71 2.37 3.26; H14 -2.22 1.46 3.57; Sc(s) 2.90 2.09 0.09; Sc(s) 0.46 -0.56 0.08; Sc(s) -0.07 4.78 0.15; Sc(s) -2.47 2.18 0.12"}}, "notes": ["cyclo[CH(SiI3)CHCHCHCH]* has no energy, as it relaxed to (Cp)* + SiI* + 2 I*."], "doubts": ["Some of these results are doubtful; see the notes after them."], "notes_on_the_results": {"doubts": ["On PET-MAD the molecule broke as it landed in 111 of 112 tries, so it probably also has a faster way to split than this one."]}, "run_times": ["a search for a fragment's poses with the learned potential PET-MAD (78 atoms): 1,310 s on 16 vCPUs (AMD EPYC).", "a search for a step's saddles with the learned potential PET-MAD (78 atoms): 2,201 s on 16 vCPUs (Intel Xeon).", "rev-vdW-DF2 search for a saddle and its ends in our DFT code, with the learned potential PET-MAD choosing the steps, 3 runs (78 atoms): 562 to 1,684 s each on 16 vCPUs (AMD EPYC, Intel Xeon).", "rev-vdW-DF2 relaxation of a slab in our DFT code (64 atoms): 66 s on 16 vCPUs (Intel Xeon).", "rev-vdW-DF2 single point on a slab in our DFT code, with a search for lower electronic states, 3 runs (64 to 78 atoms): 44 to 457 s each on 16 vCPUs (AMD EPYC, Intel Xeon).", "r²SCAN+rVV10 single point on a slab in our DFT code, with a search for lower electronic states, 2 runs (64 to 78 atoms): 180 to 309 s each on 16 vCPUs (AMD EPYC, Intel Xeon).", "optB88-vdW single point on a slab in our DFT code, with a search for lower electronic states, 2 runs (64 to 78 atoms): 57 to 146 s each on 16 vCPUs (Intel Xeon).", "RPBE single point on a slab in our DFT code, with a search for lower electronic states, 2 runs (64 to 78 atoms): 38 to 149 s each on 16 vCPUs (AMD EPYC, Intel Xeon).", "searches for saddles and their ends with a learned potential, and not DFT (78 atoms): 57 s on one shared H100.", "rev-vdW-DF2 relaxation of a held top in our DFT code, with the learned potential PET-MAD choosing the steps (78 atoms): 119 s on 16 vCPUs (Intel Xeon).", "rev-vdW-DF2 force constants of an adsorbate by finite differences in our DFT code, 3 runs (78 atoms): 518 to 755 s each on 16 vCPUs (Intel Xeon)."]}